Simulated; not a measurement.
{"formula": "InSiTe", "space_group": "R-3m", "property": "point defect", "of": {"defect": "F on Te's site"}, "method": {"name": "HSE06 supercell at one k-point, with the atoms held where r²SCAN+rVV10 left them after a search in PBEsol, and corrected for its size", "program": "VASP 6.6.1, with our DFT code for the band gap and the permittivities, and pydefect 0.10.1 for the correction"}, "notes": ["Charges from +1 to −1 were calculated, in a supercell of 48 atoms whose images lie 10.9 Å apart. There, at one mean-value k-point, away from Γ, VASP relaxed eleven defect structures with PBEsol, and then, with r²SCAN+rVV10, the best at each charge that the defect held. A relaxation stops, often at its first step in the second functional, once it is predicted to gain under 4 meV more in the first or 8 meV in the second, and that gain is counted. One that runs out of steps may have up to 50 meV left. The size correction (after Kumagai and Oba) uses a static permittivity of 9.0 to 12.2 by axis.", "Only the nearest neighbours are listed, so longer bonds may be left out.", "The remaining notes are on the crystal's structure and ground state.", "Without spin–orbit coupling, a narrow gap in r²SCAN+rVV10 of a compound of Sb, Te, Hg or Tl can be too wide as well as too narrow.", "With spin–orbit coupling a gap in r²SCAN+rVV10 is usually too narrow, so it needn't be nearer the real one than the gap without."], "caution": "The crystal's structure or ground state is in some doubt; see the notes after the results.", "structure": {"cell": {"a": 4.104, "c": 36.788}, "sites": [["In", "6c", 0, 0, 0.2463], ["Si", "6c", 0, 0, 0.1761], ["Te", "6c", 0, 0, 0.3799]], "relaxed_in": "r²SCAN+rVV10", "starting_structure": "a guess, made by putting other elements into a structure that a learned potential had relaxed, and scaling its cell"}, "values": {"host_band_gap_eV": 0.9, "stable_charges": [1, -1], "transition_levels": [{"charges": "+1/-1", "above_valence_band_eV": 0.69, "below_conduction_band_eV": 0.21}]}, "ground_state": {"method": "r²SCAN+rVV10", "program": "our DFT code", "energy_above_hull_meV_per_atom": 100, "magnetic_order": "none"}, "notes_on_the_results": {"notes": ["VASP then ran HSE06 on three of the defect's structures and on the perfect cell, with the atoms held. Those are the states that were stable in r²SCAN or might become so, and the hybrid hasn't tested any other charge. The valence-band top is the perfect cell's highest level, moved by r²SCAN's step from its k-point to the true top, and the gap of 0.9 eV is HSE06's by our DFT code. These values leave out spin–orbit coupling, which narrows the ground state's gap by 0.11 eV.", "As the Fermi level rises through the gap, the defect's charge goes from +1 to −1. (+1/−1) lies 0.69 eV above the valence-band top and 0.21 eV below the conduction-band bottom. It takes more than one electron at once (negative U), and there the charge 0 lies 0.20 eV higher by a hydrogen-like estimate.", "Counting from the valence-band top, the study from r²SCAN+rVV10's energies, in the same gap, has (+1/−1) at 0.59 eV.", "At a charge of +1, it has 3 In at 2.32 to 2.35 Å, where Te had 3 In at 2.80 Å, and lies 1.2 Å off the site. At a charge of −1, it has 3 In at 2.13 to 2.82 Å, where Te had 3 In at 2.80 Å, and lies 0.8 Å off the site.", "The remaining notes are on the crystal's structure and ground state.", "The crystal's relaxation moved far from the starting structure."], "on_the_method": {"known_error": "Twenty donors' levels were 0.13 eV from measured ones on average, but the eight deeper than 0.1 eV were 0.3 off and the worst 1.2."}}, "run_times": {"this_property": ["Our DFT code, r²SCAN single point, 2 runs (6 atoms): 5 s (256 k-points) and 7 s (64 k-points) on 4 vCPUs (AMD EPYC).", "Our DFT code, r²SCAN single point with band energies, 2 runs (6 atoms, 128 k-points): 5 s (bands at 3 k-points) and 8 s (bands at 89 k-points) on 4 vCPUs (AMD EPYC).", "Our DFT code, HSE06 single point with band energies (6 atoms, 100 k-points, bands at 1 k-point): 41 s on 16 vCPUs (AMD EPYC).", "Our DFT code, r²SCAN single point with band energies (6 atoms, 98 k-points, bands at 4 k-points): 6 s on 4 vCPUs (AMD EPYC).", "Our DFT code, r²SCAN DFPT Γ-point phonons, permittivity and Born charges with their ground state (6 atoms, 256 k-points, further k-points of its own for the field's response): 70 s on 16 vCPUs (AMD EPYC).", "pydefect, finite-size charge corrections, 12 runs: 2 to 4 s each on 4 vCPUs (AMD EPYC), summing to 33 s.", "Its runs, timed or not, include those on the perfect crystal, and the semilocal search for the defect's structures."]}}